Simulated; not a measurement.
{"formula": "Na6Pb3P4S16", "space_group": "R3m", "property": "surface energy and band edges", "of": {"face": "(0 1 -1 2)", "terminations": ["2 S, with 2 Na at 0.38 Å, 2 Na (out of Na2S2) at 1.16 Å, S at 1.50 Å, 2 S at 1.59 Å, 2 Na at 1.75 Å and 2 P at 1.95 Å beneath it as cut", "Pb, with 2 S at 0.50 Å, 2 S (out of Na2S2) at 0.66 Å, 2 Pb at 0.81 Å, P at 1.35 Å, 2 S at 1.77 Å and 2 S at 2.29 Å beneath it as cut"]}, "method": {"name": "r²SCAN on a slab", "program": "dft"}, "notes": ["The cut isn't flat, but goes round some atoms.", "The cut breaks 9.0 Na–S (2.88 to 3.03 Å) and 1.8 Pb–S (3.24 Å) bonds per nm², for the two new faces together.", "The slab's two sides differ, so its energy and stress are their means, and any pair of numbers is in the order of the terminations.", "The slab is bare and stoichiometric. A learned potential (PET-OMat) chose its cut.", "The values leave out spin–orbit coupling.", "The remaining notes are on the crystal's structure and ground state.", "The gap in r²SCAN is typically 20 to 30% too narrow, by our tests.", "With spin–orbit coupling a gap in r²SCAN is usually too narrow, so it needn't be nearer the real one than the gap without."], "caution": "Some of these results are doubtful; see the notes after them.", "values": {"mean_surface_energy_J_per_m2": null, "ionisation_energy_eV": null, "electron_affinity_eV": null}, "structure": {"cell": {"a": 19.495, "c": 6.202}, "sites": [["Na", "18c", 0.0207, 0.2365, 0], ["Pb", "9b", 0.2448, 0.7552, 0.1314], ["P", "3a", 0, 0, 0.7834], ["P", "9b", 0.1581, 0.8419, 0.4397], ["S", "3a", 0, 0, 0.4536], ["S", "9b", 0.0991, 0.9009, 0.3648], ["S", "9b", 0.169, 0.831, 0.7642], ["S", "9b", 0.2755, 0.7245, 0.5563], ["S", "18c", 0.0973, 0.3661, 0.3007]], "relaxed_in": "r²SCAN", "starting_structure": "a measured one from the Crystallography Open Database", "slab": {"atoms": 174, "thickness_A": 18.3, "surface_cell": {"a": 11.44, "b": 19.5, "gamma": 90.0}}}, "ground_state": {"method": "r²SCAN", "program": "dft", "energy_above_hull_meV_per_atom": 0, "magnetic_order": "none"}, "notes_on_the_results": {"notes": ["As cut, the slab has an electric field inside, from a polar cut or from charge that passes between its sides, and it wasn't relaxed. Another termination of this face needn't have one. Such a field tilts a slab's levels, and makes its energy depend on its thickness. So its figures are unreliable, and none is given as a value."], "on_the_method": {"known_error": "None applies, since it gives no value."}}, "run_times": {"this_property": ["The learned potential PET-OMat, first guess at the structure, which DFT may not use (29 atoms): 10 s on 4 vCPUs (AMD EPYC).", "The learned potential PET-OMat, screening and relaxations of candidate slabs, 6 runs (at most 128 atoms): from 92 s (1 face) to 9.7 min (12 faces) on 16 vCPUs, summing to 25 min.", "r²SCAN single point, 25 runs: from 18 s (58 atoms, 12 k-points) to 13 min (174 atoms, 25 k-points, cell with vacuum) on 16 vCPUs (AMD EPYC), summing to 66 min.", "r²SCAN single point, 5 runs (29 atoms): from 27 s (20 k-points) to 59 s (40 k-points) on 4 vCPUs (AMD EPYC), summing to 3.1 min.", "r²SCAN relaxation in a fixed cell (87 atoms, 4 k-points, cell with vacuum, 14 steps): 3.1 min on 16 vCPUs (AMD EPYC).", "r²SCAN single point with band energies (29 atoms, 16 k-points, bands at 1 k-point): 18 s on 4 vCPUs (AMD EPYC).", "HSE06 single point with band energies (29 atoms, 16 k-points, bands at 1 k-point): 49 s on 32 vCPUs (AMD EPYC).", "Together these used 26 vCPU-hours.", "These runs were for 10 cuts of its faces together."]}}